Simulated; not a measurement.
{"formula": "Cs2PdF6", "space_group": "Fm-3m", "property": "elastic stiffness", "method": {"name": "r²SCAN, from the stresses under strains of about 1% with the atoms relaxed, at 0 K", "program": "dft", "known_error": "In our tests of r²SCAN on semiconductors and insulators without moments, the bulk modulus was typically 6% from the measured one (167 crystals), and the shear modulus 4%, mostly too high (57)."}, "notes": ["The constants are the independent ones, in Voigt's notation.", "The first three moduli are a polycrystal's, as Hill's means of Reuss's and Voigt's bounds, and they give the sound speeds and the Debye temperature. The hydrostatic bulk modulus is a single crystal's, in the limit of zero pressure. The minimum conductivity is Cahill's estimate of what vibrations alone would carry in the same solid fully disordered, at high temperature, and isn't the crystal's.", "An elastically stable crystal can still have unstable vibrations.", "The remaining notes are on the crystal's structure and ground state.", "In our tests on compounds of Rh, Ir, Pd, Pt or Au with oxygen or a halogen, the gap in r²SCAN was typically 30 to 50% narrower than HSE06's, which may itself be too wide."], "caution": "The crystal's structure or ground state is in some doubt; see the notes after the results.", "structure": {"cell": {"a": 9.012}, "sites": [["Cs", "8c", 0.25, 0.25, 0.25], ["Pd", "4a", 0, 0, 0], ["F", "24e", 0.213, 0, 0]], "relaxed_in": "r²SCAN", "starting_structure": "a measured one from the Crystallography Open Database"}, "values": {"bulk_modulus_GPa": 17.5, "shear_modulus_GPa": 7.3, "young_modulus_GPa": 19.2, "poisson_ratio": 0.32, "elastically_stable": true, "elastic_constants_GPa": {"C11": 27.0, "C12": 12.8, "C44": 7.4}, "density_g_per_cm3": 4.41, "hydrostatic_bulk_modulus_GPa": 17.5, "bulk_modulus_bounds_GPa": [17.5, 17.5], "shear_modulus_bounds_GPa": [7.3, 7.3], "universal_anisotropy_index": 0.01, "bulk_over_shear_modulus": 2.41, "young_moduli_along_x_y_z_GPa": [18.8, 18.8, 18.8], "linear_compressibilities_along_x_y_z_per_TPa": [19.0, 19.0, 19.0], "longitudinal_sound_speed_km_per_s": 2.48, "transverse_sound_speed_km_per_s": 1.28, "mean_sound_speed_km_per_s": 1.44, "debye_temperature_K": 157, "minimum_lattice_thermal_conductivity_W_per_m_K": 0.38}, "ground_state": {"method": "r²SCAN", "program": "dft", "energy_above_hull_meV_per_atom": 0, "magnetic_order": "none"}, "notes_on_the_results": {"notes": ["The remaining notes are on the crystal's structure and ground state.", "Only estimates put some other structures of this formula higher, so one may still be lower. They rest partly on a stored DFT result in the DFT code's r²SCAN+rVV10, shifted by a fit to the scale of the DFT code's r²SCAN, and partly on a structure that a learned potential relaxed, and DFT didn't."]}, "run_times": {"this_property": ["r²SCAN relaxation in a fixed cell for the elastic constants, 3 runs (9 atoms, 5×5×5 k-mesh): from 9 s (1 step) to 18 s (3 steps) on 4 vCPUs (AMD EPYC), summing to 42 s."]}}